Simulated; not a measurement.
{"material": "ZrO2 with Ge on 6.25% of the cation sites, as a (111) film at 0% biaxial strain", "wanted": "its permittivity, stiffness and piezoelectric constants", "series": ["Fluorite oxides with 2 Ge on cation sites, in a cell of 32 formula units, as a (111) film at 0% strain: the host changes", "ZrO2 with 2 X on cation sites, in a cell of 32 formula units, as a (111) film at 0% strain: the element X changes", "ZrO2 with n Ge on cation sites, in a cell of 32 formula units, as a (111) film at 0% strain: the number n changes", "ZrO2 with 2 Ge on cation sites, in a cell of 32 formula units, as a (111) film: the strain changes"], "method": "Plane-wave PAW DFT in our DFT code, at 0 K, in a neutral periodic cell of 32 formula units, Zr30Ge2O64, with a smooth cutoff centred at 570 eV (510 in HSE06). Structures were searched with the learned potential PET-MAD, and relaxed on the forces of r²SCAN+rVV10. The cations are in one fixed quasi-random arrangement. The search for the tetragonal phase leans against forms in which Hf and Zr lose their eighth bond, so such a form can lie lower. The film is a bulk cell with no surfaces, whose plane is held at this strain from the same composition's stress-free polar phase (positive is tensile). It can stretch and shear out of that plane. The other phases are clamped to that plane, each in the lowest of the orientations that fit it best. One that wasn't found may last in an orientation that fits less well. Values in r²SCAN, PBEsol and LDA are each relaxed again in that functional, on its own lattice. Gaps are between the last filled and the first empty level on four k-points that include Γ, after a search for lower electronic states, and HSE06's are on the r²SCAN+rVV10 structures. Optical permittivities and Born charges are by perturbation theory, on k-points that our DFT code refines. The ions' harmonic response, the stiffness and the Berry phases are by finite differences on the k-point (¼, ¼, ¼).", "definitions": "Permittivities are relative and at fixed strain, stiffnesses are at fixed field, and piezoelectric constants are the proper ones. All are those of one domain, with no part from moving walls, hopping defects or a change of phase. Axes 1, 2 and 3 are x, y and z, which lie along or near each cell's a, b and c. In the polar phase a is the long axis, and c points along the polarisation as counted from the fluorite structure. The tetragonal phase has a cell like the fluorite's, and its fourfold axis is that of its largest shift, which is usually a. d33f is along the normal of the film, with the plane across it clamped. A mean is a third of the trace. Stiffnesses are the slopes of the stress in the strained state, and C13 is that of σ3. The effective polar frequency is that at which one vibration with all the Born charges' strength would give the ions' part of the permittivity. The shifts are means along axis 3, for a field or a strain along it, and linearity is tested only there. Coordinations are Hoppe's effective ones.", "known_errors": ["Mean errors of r²SCAN+rVV10 against measurements at room temperature, with marks that were set beforehand: monoclinic and polar fluorites' static permittivity, 17% on 4 values (mark 25%); bulk yttria-stabilised zirconia's static permittivity, 21% on 4 values (mark 20%) and 44% on 1 change with doping, which misses; doped tetragonal and cubic films' static permittivity, 41% on 6 values (mark 25%), which misses; yttria-stabilised zirconia's optical permittivity, 9% on 1 value (mark 10%).", "For HfO2 and its alloys alone, the sizes were off by these amounts: static permittivity −31 to +145% (8 values).", "For ZrO2 and its alloys alone, the sizes were off by these amounts: static permittivity −11 to +27% (6 values); optical permittivity +9% (1 value).", "Laboratories differ by up to about half on these permittivities. Stiffnesses, piezoelectric constants, strained films and uncompensated vacancies weren't checked against measurements.", "Against denser k-meshes, in one or two doped cells, the semilocal permittivities, stiffnesses and e33 moved by 0.2% at most, and the shears' e by under 2%, but the one k-point splits tetragonal HfO2's two equal principal values by up to 6%.", "In 16 polar cells VASP, along our DFT code's patterns of shifts, differed on average by 2.9% in the ions' part of ε33, 3.7% in e33 and 0.6% in C33.", "In 3 doped hafnias, the standard deviation between two or three quasi-random arrangements was 0 to 2% in the monoclinic phase's mean static permittivity, 1 to 5% in the polar one's, 18 to 39% in the tetragonal one's and 7 to 43% in e33.", "In 5 doped zirconias, the standard deviation between two or three quasi-random arrangements was 0 to 1% in the monoclinic phase's mean static permittivity, 1 to 10% in the polar one's, 2 to 7% in the tetragonal one's and 3 to 32% in e33."], "doubts": ["Some of these results are doubtful; see the notes after them."], "phases": {"polar orthorhombic (Pca2₁)": {"mean_static_permittivity": {"r²SCAN+rVV10": 26.6, "r²SCAN": 27.8, "PBEsol": 27.6, "LDA": 25.5}, "static_permittivity_normal_to_the_film": {"r²SCAN+rVV10": 27.9, "r²SCAN": 28.9, "PBEsol": 28.8, "LDA": 26.5}, "static_permittivity_11_22_33": {"r²SCAN+rVV10": [20.4, 28.9, 30.5], "r²SCAN": [20.8, 30.8, 31.8], "PBEsol": [21.7, 30.2, 30.8], "LDA": [20.5, 27.5, 28.6]}, "mean_optical_permittivity": {"r²SCAN+rVV10": 4.99, "r²SCAN": 4.97, "PBEsol": 5.46, "LDA": 5.44}, "e33_C_per_m2": {"r²SCAN+rVV10": -1.99, "r²SCAN": -1.84, "PBEsol": -1.87, "LDA": -2.06}, "e31_C_per_m2": {"r²SCAN+rVV10": -2.33, "r²SCAN": -2.56, "PBEsol": -2.22, "LDA": -1.73}, "e32_C_per_m2": {"r²SCAN+rVV10": -2.21, "r²SCAN": -2.11, "PBEsol": -2.1, "LDA": -2.06}, "e15_C_per_m2": {"r²SCAN+rVV10": -0.4, "r²SCAN": -0.48, "PBEsol": -0.4, "LDA": -0.27}, "e24_C_per_m2": {"r²SCAN+rVV10": 0.96, "r²SCAN": 0.98, "PBEsol": 0.95, "LDA": 0.96}, "d33f_pm_per_V": {"r²SCAN+rVV10": -3.76, "r²SCAN": -4.23, "PBEsol": -3.73, "LDA": -2.47}, "C11_C22_C33_GPa": {"r²SCAN+rVV10": [309, 370, 378], "r²SCAN": [280, 368, 377], "PBEsol": [304, 359, 365], "LDA": [351, 378, 378]}, "C23_C13_C12_GPa": {"r²SCAN+rVV10": [130, 96, 120], "r²SCAN": [131, 85, 110], "PBEsol": [128, 99, 120], "LDA": [135, 118, 143]}, "C44_C55_C66_GPa": {"r²SCAN+rVV10": [80, 65, 103], "r²SCAN": [78, 53, 94], "PBEsol": [76, 63, 100], "LDA": [81, 76, 113]}, "gap_eV": {"r²SCAN+rVV10": 4.32, "r²SCAN": 4.35, "PBEsol": 3.68, "LDA": 3.69, "HSE06": 5.45}, "lattice_constants_A": {"r²SCAN+rVV10": [5.305, 5.032, 5.061], "r²SCAN": [5.328, 5.044, 5.075], "PBEsol": [5.288, 5.023, 5.05], "LDA": [5.237, 4.988, 5.01]}, "what_explains_them_in_r²SCAN+rVV10": {"angles_deg": [90.2, 90.0, 90.0], "volume_per_cation_site_A3": 33.78, "density_g_per_cm3": 6.001, "by_element": {"Ge": {"coordination": 5.5, "bond_A": 1.913, "bader_charge_e": 2.52, "mean_born_charge_e": 4.46, "shift_against_O_pm_per_MV_per_cm": 0.59, "shift_against_O_pm_per_percent_of_strain": -0.34}, "Zr": {"coordination": 6.5, "bond_A": 2.134, "bader_charge_e": 2.69, "mean_born_charge_e": 5.36, "shift_against_O_pm_per_MV_per_cm": 1.11, "shift_against_O_pm_per_percent_of_strain": -1.43}, "O": {"coordination": 3.2, "bond_A": 2.114, "bader_charge_e": -1.34, "mean_born_charge_e": -2.65}}, "mean_stress_in_the_plane_GPa": -0.6, "anions'_mean_polar_shift_A": 0.236, "effective_polar_frequency_per_cm": 293, "ions'_part_of_the_permittivity_33": {"linear": 25.5, "between fields of ±1 MV/cm": 25.6}, "with_the_ions_clamped": {"e33_C_per_m2": 0.59, "C33_GPa": 435}, "ions'_part_of_e33_C_per_m2": {"linear": -2.58, "between strains of ±0.5%": -2.59}}}, "tetragonal (P4₂/nmc)": {"orientation": "It has its fourfold axis at about 55° to the film's normal.", "mean_static_permittivity": {"r²SCAN+rVV10": 39.5, "r²SCAN": 43.6, "PBEsol": 41.2, "LDA": 34.7}, "static_permittivity_normal_to_the_film": {"r²SCAN+rVV10": 40.3, "r²SCAN": 44.3, "PBEsol": 41.6, "LDA": 34.6}, "static_permittivity's_principal_values": {"r²SCAN+rVV10": [19.1, 47.8, 51.5], "r²SCAN": [18.9, 54.1, 57.9], "PBEsol": [20.7, 49.9, 53.2], "LDA": [21.7, 38.7, 43.7]}, "mean_optical_permittivity": {"r²SCAN+rVV10": 5.03, "r²SCAN": 5.0, "PBEsol": 5.51, "LDA": 5.51}, "gap_eV": {"r²SCAN+rVV10": 4.66, "r²SCAN": 4.66, "PBEsol": 4.09, "LDA": 4.09, "HSE06": 5.81}, "lattice_constants_A": {"r²SCAN+rVV10": [5.222, 5.064, 5.077], "r²SCAN": [5.243, 5.074, 5.087], "PBEsol": [5.197, 5.053, 5.067], "LDA": [5.131, 5.017, 5.036]}, "share_of_Hf_and_Zr_with_eight_bonds_of_those_that_vacancies_allow": {"r²SCAN+rVV10": 1.0, "r²SCAN": 1.0, "PBEsol": 1.0, "LDA": 1.0}, "what_explains_them_in_r²SCAN+rVV10": {"angles_deg": [89.7, 90.8, 90.6], "volume_per_cation_site_A3": 33.55, "density_g_per_cm3": 6.041, "by_element": {"Ge": {"coordination": 4.0, "bond_A": 1.8, "bader_charge_e": 2.48, "mean_born_charge_e": 3.88, "shift_against_O_pm_per_MV_per_cm": 0.85}, "Zr": {"coordination": 6.5, "bond_A": 2.143, "bader_charge_e": 2.7, "mean_born_charge_e": 5.42, "shift_against_O_pm_per_MV_per_cm": 1.84}, "O": {"coordination": 3.0, "bond_A": 2.102, "bader_charge_e": -1.34, "mean_born_charge_e": -2.66}}, "mean_stress_in_the_plane_GPa": 0.4, "anions'_mean_tetragonal_shift_along_a_b_c_A": [0.29, 0.0, 0.08], "effective_polar_frequency_per_cm": 232, "ions'_part_of_the_permittivity_33": {"linear": 44.0, "between fields of ±1 MV/cm": 44.1}}}, "monoclinic (P2₁/c)": {"orientation": "It has its long axis (when stress-free) at about 55° to the film's normal, its twofold axis at about 55° to the film's normal and the normal within its acute angle.", "mean_static_permittivity": {"r²SCAN+rVV10": 28.9, "r²SCAN": 28.3, "PBEsol": 27.9, "LDA": 26.8}, "static_permittivity_normal_to_the_film": {"r²SCAN+rVV10": 24.6, "r²SCAN": 23.4, "PBEsol": 24.7, "LDA": 23.8}, "static_permittivity's_principal_values": {"r²SCAN+rVV10": [18.4, 26.6, 41.6], "r²SCAN": [18.6, 26.4, 39.9], "PBEsol": [18.6, 26.4, 38.7], "LDA": [17.9, 24.9, 37.6]}, "mean_optical_permittivity": {"r²SCAN+rVV10": 4.85, "r²SCAN": 4.82, "PBEsol": 5.28, "LDA": 5.27}, "gap_eV": {"r²SCAN+rVV10": 4.48, "r²SCAN": 4.43, "PBEsol": 3.79, "LDA": 3.87, "HSE06": 5.61}, "lattice_constants_A": {"r²SCAN+rVV10": [5.075, 5.17, 5.396], "r²SCAN": [5.089, 5.185, 5.422], "PBEsol": [5.068, 5.165, 5.39], "LDA": [5.027, 5.127, 5.33]}, "what_explains_them_in_r²SCAN+rVV10": {"angles_deg": [85.1, 88.8, 91.1], "volume_per_cation_site_A3": 35.25, "density_g_per_cm3": 5.75, "by_element": {"Ge": {"coordination": 5.2, "bond_A": 1.904, "bader_charge_e": 2.51, "mean_born_charge_e": 4.42, "shift_against_O_pm_per_MV_per_cm": 1.06}, "Zr": {"coordination": 6.1, "bond_A": 2.125, "bader_charge_e": 2.69, "mean_born_charge_e": 5.34, "shift_against_O_pm_per_MV_per_cm": 0.54}, "O": {"coordination": 3.0, "bond_A": 2.107, "bader_charge_e": -1.34, "mean_born_charge_e": -2.64}}, "mean_stress_in_the_plane_GPa": 3.5, "effective_polar_frequency_per_cm": 274, "ions'_part_of_the_permittivity_33": {"linear": 14.3, "between fields of ±1 MV/cm": 14.4}}}}, "r²SCAN+rVV10_structure_of_the_polar_phase": {"cell_A": [[10.61, -0.02, -0.016], [0.018, 10.065, -0.016], [0.018, -0.02, 10.121]], "fractional_positions": {"Ge": "0.9699 0.0057 0.9916; 0.7802 0.5034 0.7347", "Zr": "0.9840 0.9910 0.5006; 0.0117 0.7660 0.7589; 0.0194 0.7614 0.2471; 0.9792 0.4919 0.9966; 0.9925 0.4970 0.4971; 0.0118 0.2555 0.7442; 0.0146 0.2529 0.2481; 0.7606 0.9906 0.7511; 0.7684 0.9958 0.2431; 0.7338 0.7451 0.9898; 0.7361 0.7602 0.4975; 0.7685 0.4901 0.2550; 0.7296 0.2624 0.9979; 0.7395 0.2639 0.5086; 0.4912 0.9898 0.9998; 0.4875 0.9918 0.5021; 0.5101 0.7488 0.7464; 0.5193 0.7549 0.2503; 0.4789 0.4867 0.0060; 0.4846 0.4944 0.5024; 0.5111 0.2577 0.7524; 0.5199 0.2580 0.2574; 0.2648 0.9930 0.7560; 0.2711 0.9903 0.2521; 0.2370 0.7556 0.0038; 0.2334 0.7602 0.5050; 0.2592 0.4934 0.7522; 0.2629 0.4873 0.2523; 0.2316 0.2487 0.9998; 0.2376 0.2558 0.4999", "O": "0.8574 0.8596 0.8741; 0.8844 0.8573 0.6230; 0.8637 0.8565 0.3680; 0.9148 0.8807 0.1168; 0.9233 0.5960 0.8187; 0.8162 0.5923 0.5769; 0.9327 0.5940 0.3263; 0.8210 0.5970 0.0823; 0.8373 0.3774 0.8645; 0.8918 0.3677 0.6246; 0.8680 0.3550 0.3745; 0.8859 0.3538 0.1186; 0.9302 0.0956 0.8353; 0.8245 0.1005 0.5860; 0.9325 0.0922 0.3276; 0.8209 0.0929 0.0653; 0.6089 0.8779 0.8702; 0.6363 0.8953 0.6219; 0.6156 0.8944 0.3717; 0.6509 0.8821 0.1200; 0.6820 0.6332 0.8149; 0.5668 0.6629 0.5672; 0.6831 0.6551 0.3248; 0.5680 0.6531 0.0704; 0.5893 0.3697 0.8940; 0.6511 0.4011 0.6481; 0.6180 0.3934 0.3872; 0.6363 0.3930 0.1340; 0.6755 0.1483 0.8294; 0.5716 0.1640 0.5731; 0.6882 0.1591 0.3283; 0.5743 0.1487 0.0868; 0.3587 0.8565 0.8765; 0.3857 0.8583 0.6278; 0.3667 0.8543 0.3777; 0.4011 0.8587 0.1253; 0.4259 0.5910 0.8281; 0.3199 0.5960 0.5789; 0.4330 0.5883 0.3227; 0.3144 0.5892 0.0793; 0.3484 0.3586 0.8769; 0.3886 0.3607 0.6275; 0.3658 0.3572 0.3786; 0.3855 0.3494 0.1289; 0.4305 0.0922 0.8278; 0.3207 0.0924 0.5774; 0.4348 0.0931 0.3287; 0.3203 0.0869 0.0717; 0.0977 0.9031 0.8991; 0.1336 0.8950 0.6364; 0.1152 0.8930 0.3834; 0.1611 0.8679 0.1453; 0.1748 0.6622 0.8258; 0.0677 0.6604 0.5804; 0.1800 0.6507 0.3339; 0.0670 0.6504 0.0741; 0.1002 0.3901 0.8710; 0.1397 0.3920 0.6221; 0.1147 0.3887 0.3728; 0.1345 0.3822 0.1223; 0.1797 0.1600 0.8182; 0.0693 0.1576 0.5714; 0.1837 0.1570 0.3211; 0.0654 0.1345 0.0712"}}, "notes_on_the_results": {"doubts": ["In every method the monoclinic cell lies 29 to 38% of the way from the pure phase to the polar phase or the tetragonal phase, so its permittivity can be far from an undistorted one's."]}, "run_times": ["one phase's search with PET-MAD, and its r²SCAN+rVV10 relaxations in our DFT code, 3 runs (96 atoms): 198 to 278 s each on 4 vCPUs (AMD EPYC).", "one phase's search with PET-MAD, and its r²SCAN+rVV10 relaxations in our DFT code, 3 runs (96 atoms): 180 to 266 s each on 8 vCPUs (AMD EPYC).", "one phase's r²SCAN+rVV10 relaxations in our DFT code as a clamped film, with starts and steps from PET-MAD, 3 runs (96 atoms): 218 to 366 s each on 8 vCPUs (AMD EPYC).", "r²SCAN+rVV10 relaxations and responses to fields and strains, for 3 phases, in our DFT code (96 atoms): 3,175 s on 16 vCPUs (AMD EPYC).", "the phases relaxed again in r²SCAN, in our DFT code, with steps from PET-MAD (96 atoms): 312 s on 8 vCPUs (AMD EPYC).", "r²SCAN relaxations and responses to fields and strains, for 3 phases, in our DFT code (96 atoms): 2,453 s on 16 vCPUs (AMD EPYC).", "the phases relaxed again in PBEsol, in our DFT code, with steps from PET-MAD (96 atoms): 155 s on 8 vCPUs (AMD EPYC).", "PBEsol relaxations and responses to fields and strains, for 3 phases, in our DFT code (96 atoms): 1,287 s on 16 vCPUs (AMD EPYC).", "the phases relaxed again in LDA, in our DFT code, with steps from PET-MAD (96 atoms): 191 s on 8 vCPUs (AMD EPYC).", "LDA relaxations and responses to fields and strains, for 3 phases, in our DFT code (96 atoms): 1,257 s on 16 vCPUs (AMD EPYC).", "HSE06 single points in our DFT code, with a search for lower electronic states (96 atoms): 23 s on one H200."]}